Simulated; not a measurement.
{"formula": "Al2HfO5", "space_group": "Cmcm", "property": "orbital make-up of the electronic states", "method": {"name": "r²SCAN, with Löwdin's projections of the states", "program": "our DFT code", "known_error": "In our tests on 61 crystals, our DFT code and VASP agreed within 0.05 eV on a centre and 1 point on a share nine times in ten, but another choice of orbitals often changes a share by 10 to 60% of itself, and typically moves a centre by 0.1 eV, or by 0.3 for an early metal's d and 0.7 for a metal's p."}, "notes": ["Our DFT code projects the states on free atoms' orbitals, made orthogonal by Löwdin's method, and our own script averages over energy, so counts and shares are approximate.", "A shell's centre is the mean energy of the middle 80% of its filled states, over all its element's atoms, and its marks are the means around their 10% and 90% points. Its count includes its share of the bonds, so a formally empty shell has one too.", "What a shell has below the lowest energy that is counted, as in the 2s bands of N, O and F, is left out, so its count can be short.", "Energies are from the valence-band top, and states are counted down to −12 eV. A shell may have gaps between its marks, so its centre is a mean and needn't be a level. Weight in a distant band can pull a mark far out, and the centre too.", "The shares of the highest filled and the lowest empty state are means over any states that are degenerate with them. Those within 0.3 eV can differ, since a flatter band nearby can outweigh that state.", "The rest of the states lies in shells that aren't named, such as most elements' outer s, or in no orbital, as between the atoms. At the lowest empty state it is so large that the named shells are a poor description. Most metals' empty p shells aren't projected on, so their neighbours' counts and shares take in part of that weight.", "These states are calculated without spin–orbit coupling, which would split Hf 5d.", "The remaining notes are on the crystal's structure and ground state.", "The gap in r²SCAN is typically 20 to 30% too narrow, by our tests."], "structure": {"cell": {"a": 3.634, "b": 9.515, "c": 10.216}, "sites": [["Al", "8f", 0, 0.1368, 0.0474], ["Hf", "4c", 0, 0.8119, 0.25], ["O", "4c", 0, 0.2224, 0.25], ["O", "8f", 0, 0.0403, 0.6127], ["O", "8f", 0, 0.3102, 0.5618]], "relaxed_in": "r²SCAN", "starting_structure": "a calculated one from the Materials Project"}, "values": {"filled_shells": {"Al 3p": {"electrons_per_atom": 0.7, "centre_eV": -3.43, "lower_mark_eV": -5.0, "upper_mark_eV": -1.4}, "Hf 5d": {"electrons_per_atom": 1.7, "centre_eV": -3.19, "lower_mark_eV": -5.1, "upper_mark_eV": -1.1}, "O 2p": {"electrons_per_atom": 5.1, "centre_eV": -2.24, "lower_mark_eV": -4.8, "upper_mark_eV": -0.5}}, "shares_within_0.3_eV_of_the_valence_band_top_percent": {"O 2p": 96, "Hf 5d": 1, "Al 3p": 1, "the rest": 2}, "shares_within_0.3_eV_of_the_conduction_band_bottom_percent": {"Hf 5d": 68, "O 2p": 10, "Al 3p": 4, "the rest": 17}, "shares_of_the_highest_filled_state_percent": {"O 2p": 98, "the rest": 2}, "shares_of_the_lowest_empty_state_percent": {"Hf 5d": 2, "Al 3p": 1, "O 2p": 1, "the rest": 97}}, "ground_state": {"method": "r²SCAN", "program": "our DFT code", "energy_above_hull_meV_per_atom": 96, "magnetic_order": "none"}, "run_times": {"this_property": ["Our DFT code, r²SCAN single point with density of states (16 atoms, 192 k-points, 1,536-point k-mesh for the density of states): 18 s on 16 vCPUs (AMD EPYC)."]}}